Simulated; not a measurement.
{"formula": "AlP", "space_group": "F-43m", "property": "the band gap in LAK, TASK, mTASK or HLE17, semilocal stand-ins for a hybrid", "method": {"name": "a meta-GGA made for gaps, starting from the crystal as relaxed in r²SCAN", "program": "VASP 6.6.1", "settings": {"functional": "LAK"}, "run_in": "LAK", "in_general": "Each meta-GGA is self-consistent on the ground state's structure and magnetic order, without spin–orbit coupling. In our tests against measured gaps, mean errors for s–p semiconductors and wide-gap insulators were: TASK +0.1 and −0.5 eV, mTASK +0.4 and +0.5, LAK −0.2 and −2.4, HLE17 −0.3 and −1.7, and r²SCAN −0.6 and −2.5. All were low for oxides with empty d shells, and TASK averaged −0.7 in oxides and fluorides. VASP gives the levels, and our own scripts find the band edges. Any check in GPAW calls Libxc through a wrapper of our own for LAK and HLE17, and makes some of its PAW files afresh."}, "structure": {"cell": {"a": 5.479}, "sites": [["Al", "4a", 0, 0, 0], ["P", "4c", 0.25, 0.25, 0.25]], "relaxed_in": "r²SCAN", "starting_structure": "a measured one from the Crystallography Open Database"}, "values": {"band_gap_in_LAK_in_eV": 2.4, "excess_of_the_least_direct_gap_over_the_band_gap_in_LAK_in_eV": 2.05}, "notes_on_the_results": {"notes": ["Band gap in LAK, by VASP, on the structure that r²SCAN gave: 2.40 eV, indirect, from Γ to X. The least direct gap is 4.45 eV, at L.", "Band gap in r²SCAN itself, by our DFT code in the ground state: 1.93 eV, indirect, from Γ to X."]}, "run_times": {"this_calculation": ["VASP, LAK ground state and band-edge search (2 atoms, 6×6×6 k-mesh): 29 s on 16 vCPUs (AMD EPYC)."]}}